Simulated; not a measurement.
{"formula": "Y3RhPt", "space_group": "P2_1/c", "property": "orbital make-up of the electronic states", "method": {"name": "r²SCAN, with Löwdin's projections of the states", "program": "our DFT code", "known_error": "In our tests on 61 crystals, our DFT code and VASP agreed within 0.05 eV on a centre and 1 point on a share nine times in ten, but another choice of orbitals often changes a share by 10 to 60% of itself, and typically moves a centre by 0.1 eV, or by 0.3 for an early metal's d and 0.7 for a metal's p."}, "notes": ["Our DFT code projects the states on free atoms' orbitals, made orthogonal by Löwdin's method, and our own script averages over energy, so counts and shares are approximate.", "A shell's centre is the mean energy of the middle 80% of its filled states, over all its element's atoms, and its marks are the means around their 10% and 90% points. Its count includes its share of the bonds, so a formally empty shell has one too.", "Energies are from the Fermi level, and states are counted down to −12 eV, or −17 for Y 4d. A shell may have gaps between its marks, so its centre is a mean and needn't be a level. Weight in a distant band can pull a mark far out, and the centre too.", "Densities of states are of both spins, and are converged to about 5%, except beside narrow peaks and in dips. Those at the Fermi level are averaged over about 0.1 eV, so beside a steep edge they take in its tail.", "The rest of the states lies in shells that aren't named, such as most elements' outer s, or in no orbital, as between the atoms. Most metals' empty p shells aren't projected on, so their neighbours' counts and shares take in part of that weight.", "The d shell of Y is wide enough to take in part of the neighbours' states, so its weight in the filled states and at the Fermi level can be too high.", "These states are calculated without spin–orbit coupling, which would split Pt 5d."], "structure": {"cell": {"a": 8.613, "b": 7.253, "c": 8.177, "beta": 106.05}, "sites": [["Y", "4e", 0.0518, 0.0035, 0.2175], ["Y", "4e", 0.2876, 0.6531, 0.1098], ["Y", "4e", 0.355, 0.1888, 1.0031], ["Rh", "4e", 0.0568, 0.1864, 0.5197], ["Pt", "4e", 0.4076, 0.5368, 0.8142]], "relaxed_in": "r²SCAN", "starting_structure": "a calculated one from the Alexandria database"}, "values": {"filled_shells": {"Y 4d": {"electrons_per_atom": 1.9, "centre_eV": -2.21, "lower_mark_eV": -4.1, "upper_mark_eV": -0.3}, "Rh 4d": {"electrons_per_atom": 8.5, "centre_eV": -2.56, "lower_mark_eV": -3.4, "upper_mark_eV": -1.6}, "Pt 5d": {"electrons_per_atom": 9.0, "centre_eV": -3.64, "lower_mark_eV": -4.3, "upper_mark_eV": -2.7}}, "states_at_the_fermi_level_per_eV_per_atom": 0.7, "mean_states_per_eV_per_atom_in_ranges_from_the_fermi_level": {"−1.5 to 0 eV": 0.53, "−0.3 to 0 eV": 0.61, "0 to 0.3 eV": 0.75, "0 to 1.5 eV": 0.92}, "shares_at_the_fermi_level_percent": {"Y 4d": 68, "Rh 4d": 6, "Pt 5d": 3, "the rest": 23}, "states_at_the_fermi_level_per_eV_per_atom_of_its_element": {"Y 4d": 0.79, "Rh 4d": 0.22, "Pt 5d": 0.12}}, "ground_state": {"method": "r²SCAN", "program": "our DFT code", "energy_above_hull_meV_per_atom": 21, "magnetic_order": "none"}, "notes_on_the_results": {"notes": ["Within 1.5 eV of the Fermi level the density of states, per eV and atom and averaged over about 0.1 eV, is highest (1.09) at +0.75 eV. Within 1.5 eV of the Fermi level it is lowest (0.36) at −0.70 eV."]}, "run_times": {"this_property": ["Our DFT code, r²SCAN single point with density of states (20 atoms, 5×5×5 k-mesh, 648-point k-mesh for the density of states): 97 s on 16 vCPUs (Intel Xeon)."]}}